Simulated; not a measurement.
{"formula": "La2Rh3Pt", "space_group": "R-3m", "property": "plasma frequency and Fermi velocity", "method": {"name": "r²SCAN", "program": "The DFT code and BoltzTraP2 26.3.1", "known_error": "In our tests on 28 metals, its plasma frequencies missed the measured ones by 13% in the median and were mostly too high, most of all in the magnets Fe and FeSn, at 1.7 and 2.6 times the measured."}, "notes": ["BoltzTraP2 interpolated the bands from 1313 irreducible k-points. The sums over the Fermi surface are at 300 K, without spin–orbit coupling. The plasma frequency is Drude's, unscreened. All electrons are taken to have one mean free path λ, which isn't calculated. Correlations that make electrons heavier are left out."], "values": {"plasma_frequency_eV": 3.42, "rms_fermi_velocity_1e5_m_per_s": 3.8, "resistivity_times_mean_free_path_1e-16_ohm_m2": 16.9, "lowest_plasma_frequency_eV": 3.41, "highest_plasma_frequency_eV": 3.44, "resistivity_times_mean_free_path_along_best_axis_1e-16_ohm_m2": 16.7, "resistivity_times_mean_free_path_along_worst_axis_1e-16_ohm_m2": 17.0}, "structure": {"cell": {"a": 5.46, "c": 13.219}, "sites": [["La", "6c", 0, 0, 0.3755], ["Rh", "9d", 0.5, 0, 0.5], ["Pt", "3a", 0, 0, 0]], "relaxed_in": "r²SCAN", "starting_structure": "a calculated one from the Alexandria database"}, "ground_state": {"method": "r²SCAN", "program": "dft", "energy_above_hull_meV_per_atom": 0, "magnetic_order": "none"}, "notes_on_the_results": {"notes": ["The plasma frequency is 3.41 eV in the ab plane and 3.44 along c, with a root mean square of 3.42. On their own k-mesh, these sums have 0.59 states per eV and atom at the Fermi level.", "The resistivity times λ is 17.0 × 10⁻¹⁶ Ω m² in the ab plane and 16.7 along c, with a harmonic mean of 16.9."]}, "run_times": {"this_property": ["r²SCAN single point with band energies, 2 runs (6 atoms, 432 k-points): 11 s (bands at 85 k-points) and 16 s (bands at 189 k-points) on 4 vCPUs (AMD EPYC).", "r²SCAN single point with band energies, 5 runs (6 atoms, 432 k-points): from 10 s (bands at 320 k-points) to 18 s (bands at 1,313 k-points) on 16 vCPUs (AMD EPYC), summing to 63 s.", "BoltzTraP2, band interpolation and Boltzmann transport, 4 runs (6 atoms, 5 bands): from 3 s (189 irreducible k-points) to 9 s (1,313 irreducible k-points) on 4 vCPUs (Intel Xeon), summing to 20 s.", "Together these used 20 vCPU-minutes."]}}